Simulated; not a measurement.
{"formula": "ScCoRh2B", "space_group": "P4/mmm", "property": "orbital make-up of the electronic states", "method": {"name": "r²SCAN, with Löwdin's projections of the states", "program": "our DFT code", "known_error": "In our tests on 61 crystals, our DFT code and VASP agreed within 0.05 eV on a centre and 1 point on a share nine times in ten, but another choice of orbitals often changes a share by 10 to 60% of itself, and typically moves a centre by 0.1 eV, or by 0.3 for an early metal's d and 0.7 for a metal's p."}, "notes": ["Our DFT code projects the states on free atoms' orbitals, made orthogonal by Löwdin's method, and our own script averages over energy, so counts and shares are approximate.", "A shell's centre is the mean energy of the middle 80% of its filled states, over all its element's atoms, and its marks are the means around their 10% and 90% points. Its count includes its share of the bonds, so a formally empty shell has one too.", "Energies are from the Fermi level, and states are counted down to −12 eV, or −17 for Sc 3d and B 2p. A shell may have gaps between its marks, so its centre is a mean and needn't be a level. Weight in a distant band can pull a mark far out, and the centre too.", "Densities of states are of both spins, and are converged to about 5%, except beside narrow peaks and in dips. Those at the Fermi level are averaged over about 0.1 eV, so beside a steep edge they take in its tail.", "The rest of the states lies in shells that aren't named, such as most elements' outer s, or in no orbital, as between the atoms. Most metals' empty p shells aren't projected on, so their neighbours' counts and shares take in part of that weight.", "The d shell of Sc is wide enough to take in part of the neighbours' states, so its weight in the filled states and at the Fermi level can be too high.", "The remaining notes are on the crystal's structure and ground state.", "r²SCAN puts the magnetic metals Cr, Fe and Co too low in energy beside many of their compounds, so one that has been made can seem unstable, most of all where that element is among its competing phases.", "r²SCAN can give a metal moments that are too large, or that the real one lacks, and can choose the wrong order."], "structure": {"cell": {"a": 4.09, "c": 3.891}, "sites": [["Sc", "1a", 0, 0, 0], ["Co", "1c", 0.5, 0.5, 0], ["Rh", "2e", 0, 0.5, 0.5], ["B", "1d", 0.5, 0.5, 0.5]], "relaxed_in": "r²SCAN", "starting_structure": "a calculated one from the Alexandria database"}, "values": {"filled_shells": {"Sc 3d": {"electrons_per_atom": 1.7, "centre_eV": -2.7, "lower_mark_eV": -4.9, "upper_mark_eV": -1.0}, "Co 3d": {"electrons_per_atom": 7.8, "centre_eV": -2.17, "lower_mark_eV": -4.3, "upper_mark_eV": -0.8}, "Rh 4d": {"electrons_per_atom": 8.3, "centre_eV": -3.17, "lower_mark_eV": -5.5, "upper_mark_eV": -1.3}, "B 2p": {"electrons_per_atom": 2.6, "centre_eV": -4.79, "lower_mark_eV": -6.6, "upper_mark_eV": -1.8}}, "states_at_the_fermi_level_per_eV_per_atom": 0.28, "mean_states_per_eV_per_atom_in_ranges_from_the_fermi_level": {"−1.5 to 0 eV": 0.75, "−0.3 to 0 eV": 0.25, "0 to 0.3 eV": 0.26, "0 to 1.5 eV": 0.5}, "shares_at_the_fermi_level_percent": {"Rh 4d": 49, "Co 3d": 41, "Sc 3d": 3, "B 2p": 2, "the rest": 4}, "states_at_the_fermi_level_per_eV_per_atom_of_its_element": {"Sc 3d": 0.036, "Co 3d": 0.58, "Rh 4d": 0.34, "B 2p": 0.034}}, "ground_state": {"method": "r²SCAN", "program": "our DFT code", "energy_above_hull_meV_per_atom": 51, "magnetic_order": "ferromagnetic"}, "notes_on_the_results": {"notes": ["Within 1.5 eV of the Fermi level the density of states, per eV and atom and averaged over about 0.1 eV, is highest (1.37) at −1.10 eV. Within 1.5 eV of the Fermi level it is lowest (0.24) at −0.30 eV."]}, "run_times": {"this_property": ["Our DFT code, r²SCAN single point with density of states (5 atoms, 9×9×9 k-mesh, 4,352-point k-mesh for the density of states, spin-polarised): 20 s on 16 vCPUs (AMD EPYC)."]}}